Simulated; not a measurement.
{"formula": "Sr3O2(SO4)", "space_group": "Cmc2_1", "property": "lattice thermal conductivity", "of": {"temperature_K": 300}, "method": {"name": "the phonons' Boltzmann equation by relaxation times, with three-phonon and isotope scattering, and wave-like tunnelling between branches, on forces from r²SCAN", "program": "The DFT code and phono3py 4.13, with our own scripts for the force constants", "known_error": "In our tests near 300 K, some in PBEsol, crystals that were too anharmonic for this method or had imaginary modes came out at 0.3 to 4 times the measured value."}, "notes": ["The crystal is taken as perfectly ordered, and any mixing of its elements on one kind of site, as in a solid solution, would usually lower the conductivity, and greatly if their masses differ widely.", "An element's sites are numbered in the order in which the structure lists them.", "Wavevectors q are in the reciprocal axes of the conventional cell. After ≡ comes the shortest equivalent one.", "The remaining notes are on the crystal's structure and ground state.", "The gap in r²SCAN is typically 20 to 30% too narrow, by our tests."], "caution": "Some of these results are doubtful; see the notes after them.", "values": {"conductivity_W_per_m_K": null}, "structure": {"cell": {"a": 9.627, "b": 11.678, "c": 6.05}, "sites": [["Sr", "4a", 0, 0.0882, 0], ["Sr", "8b", 0.2131, 0.3976, 0.002], ["S", "4a", 0, 0.3252, 0.5039], ["O", "4a", 0, 0.2951, 0.7445], ["O", "4a", 0, 0.4517, 0.4792], ["O", "8b", 0.1255, 0.2773, 0.3954], ["O", "8b", 0.163, 0.0012, 0.25]], "relaxed_in": "r²SCAN", "starting_structure": "a calculated one from the Alexandria database"}, "ground_state": {"method": "r²SCAN", "program": "dft", "energy_above_hull_meV_per_atom": 110, "magnetic_order": "none"}, "notes_on_the_results": {"notes": ["The conductivity isn't settled, since the fitted force constants give imaginary phonons, among them one of 10i cm⁻¹ at the zone-boundary point q = (1, 0, 0) ≡ (0, 1, 0) (in the Brillouin zone of Cmc2_1), moving the atoms mostly along c, with 62% of its kinetic energy on Sr (40% on Sr1 and 23% on Sr2) and 30% on O (10% on O4), which may be the fit's error or a real instability.", "With the imaginary modes simply left out, phono3py gives 1.2 W/(m K) at 300 K, as a mean over directions, with principal values from 0.72 to 2.0. That is by relaxation times and tunnelling, and without four-phonon scattering. It may be far off, and counts as no value. In our test in DFT, five real crystals with modes of up to 110i cm⁻¹ came out at 0.3 to 1.9 times their measured conductivities.", "In its harmonic spectrum, by frozen waves, a mode at Γ or on the zone's boundary is too soft, beside the calculation's noise, to be sure of its frequency or that it's real."]}, "run_times": {"this_property": ["Drawing of randomly displaced supercells: 2 s on 4 vCPUs (Intel Xeon).", "r²SCAN single point, 60 runs: from 8 s (100 atoms, 2 k-points) to 39 s (100 atoms, 2×2×2 k-mesh) on 16 vCPUs, summing to 14 min.", "r²SCAN single point, 14 runs: from 17 s (60 atoms, 2 k-points) to 32 s (60 atoms, 4 k-points) on 4 vCPUs (Intel Xeon), summing to 6.1 min.", "r²SCAN DFPT permittivity and Born charges with their ground state (20 atoms, 32 k-points, further k-points of its own for the field's response): 24 s on 16 vCPUs (Intel Xeon).", "phono3py, harmonic phonons, after a fit of force constants to given forces (20 atoms, 350 q-points): 2.2 min on 16 vCPUs (Intel Xeon).", "phono3py, phonon Boltzmann transport by relaxation times with three-phonon scattering, after a fit of force constants to given forces (20 atoms, 350 q-points): 2.8 min on 16 vCPUs (Intel Xeon).", "Together these used 5.7 vCPU-hours."]}}